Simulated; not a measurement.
{"formula": "ZrPdPt4", "space_group": "C2/m", "property": "optical response and colour of a metal", "method": {"name": "r²SCAN", "program": "dft", "known_error": "In our tests on 21 metals, its reflectance near 633 nm missed the measured one by 4 percentage points in the median, but by 19 to 28 in copper, TiN and AuAl₂, and in an earlier test by 38 in VN."}, "notes": ["The spectrum is that of independent particles, without local fields or spin–orbit coupling. The free electrons' damping isn't calculated, but taken as 0.1 eV. The transitions between bands are smeared by 0.1 eV, and their lifetimes, which would smooth peaks and dips, are left out.", "A reflectance is a flat surface's at normal incidence, and the colour is that of its mirror reflection in daylight. They and ε are means over polarisations. The film is free-standing and has that mean ε, and the sunlight is AM1.5G. The sphere is far smaller than the wavelength, and a value for a range is a mean over photon energy.", "The lowest plasmon is taken as the first energy at which ε₁ rises through zero with an ε₂ under 2, or under 5 if that zero is sharp."], "values": {"unscreened_plasma_energy_of_free_electrons_eV": 4.74, "least_unscreened_plasma_energy_over_polarisations_eV": 4.21, "polarisation_of_plasmon_and_onset": "in the direction in which the crystal conducts best", "lowest_plasmon_eV": null, "interband_onset_eV": null, "reflectance_percent": {"450 nm": 52, "550 nm": 57, "633 nm": 62, "650 nm": 63}, "permittivity_at_633_nm": {"ε1": -5.9, "ε2": 22}, "interband_ε2": {"0.5 eV": 93, "0.75 eV": 66, "1 eV": 58, "1.25 eV": 46, "1.5 eV": 31, "2 eV": 21, "3 eV": 15, "5 eV": 9.2}, "plasmonic_quality_−ε1/ε2_at_633_nm": 0.27, "colour_CIELAB": {"L*": 80, "a*": 2, "b*": 5, "C*": 5}, "sunlight_absorbed_by_an_opaque_piece_percent": 35, "daylight_through_a_10_nm_film_percent": 23, "width_of_hyperbolic_range_eV": 0.0, "absorption_of_a_small_sphere_in_water_um2_per_um3": {"400 to 700 nm": 15, "700 to 1350 nm": 3.4}, "mean_interband_ε2_from_800_to_2500_nm": 56}, "structure": {"cell": {"a": 4.902, "b": 8.563, "c": 4.876, "beta": 110.25}, "sites": [["Zr", "2a", 0, 0, 0], ["Pd", "2d", 0, 0.5, 0.5], ["Pt", "4g", 0, 0.3349, 0], ["Pt", "4h", 0, 0.1682, 0.5]], "relaxed_in": "r²SCAN", "starting_structure": "a calculated one from the Alexandria database"}, "ground_state": {"method": "r²SCAN", "program": "dft", "energy_above_hull_meV_per_atom": 92, "magnetic_order": "none"}, "notes_on_the_results": {"notes": ["The free electrons' plasma energy is 4.74 eV (5.5 at 55° from c, 4.4 at 34° from a and 4.2 along b). The plasmon is given for light polarised in the direction in which the crystal conducts best. That polarisation's ε₁ first rises through zero at 2.90 eV, but with an ε₂ of 13 that is too damped to count as a plasmon. That polarisation has no plasmon up to 24 eV.", "For light polarised in the direction in which the crystal conducts best, the ε₂ of the transitions between bands is already over 1 at 0.3 eV, the lowest energy that is looked at, so no onset is given.", "At 633 nm, depending on the polarisation, the reflectance runs from 59 to 65%, a contrast of 5 points by the unrounded values.", "The absorption of a small sphere of it in water has no strong, clear peak between 0.5 and 5 eV, but rises to 57 μm² per μm³ by 5 eV. The sphere's plasmon needs ε₁ near −3.5 and a small ε₂.", "From 2.87 eV to 3.88 eV, ε₁ is negative for one polarisation and positive for another, and that is the widest of several such stretches. But to count as hyperbolic it has to be larger in size than ε₂ in both, and no such range is 0.05 eV wide. Within that stretch it comes nearest at 3.75 eV, where ε is −3.5 + 14i nearly perpendicular to the ab plane and 4.6 + 18i at 8° from a."]}, "run_times": {"this_property": ["r²SCAN single point with independent-particle optics (6 atoms, 600 k-points, 112 bands, k·p interpolation between the k-points): 77 s on 4 vCPUs (AMD EPYC)."]}}